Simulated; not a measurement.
{"title": "The residual resistivity of Al3Sc (L12) with Mo on sites of Sc, 12.0 for each 100 of all its sites, which is 48% of its Sc sites", "composition, at.%": {"Sc": 13.0, "Al": 75.0, "Mo": 12.0}, "the perfect crystal": "Al3Sc (L12), Pm-3m (221)", "series": ["The residual resistivity of Al3Sc (L12) with Mo on sites of Sc", "The residual resistivity of Al3Sc (L12) with defects, about 12 for each 100 of all the crystal's sites", "The residual resistivity of aluminides with Mo on sites of the other element, about 12 for each 100 of all the crystal's sites"], "method": "The Kubo–Greenwood formula, summed by our own script on the levels and velocities of plane-wave PAW DFT in VASP 6.6.1, in r²SCAN, PBEsol and LDA, all on structures that PBEsol relaxed at 400 eV on 2×2×2 k-points. Each method has one self-consistent run on each cell, on 8 other inequivalent k-points, at 400 eV, with a Gaussian smearing of 0.1 eV and the PBE PAW datasets Al, Sc_sv and Mo. The runs have no spin, and no moments were tried. A periodic cell conducts perfectly by itself, so each one's conductivity, as a mean over directions, was summed with an added scattering rate η of 0.1 to 0.5 eV (a Lorentzian's half width), and fitted to 1/(ρ + aη) + cη. The result is the cells' mean ρ, and the extrapolation is our own. The atoms are at rest, so it leaves out phonons, as well as grain boundaries, surfaces, spin–orbit coupling and localisation beyond the cell.", "structures found by": "Three supercells of different shapes each had 52 Sc and 156 Al sites. In each, 25 random Sc atoms were replaced by Mo. Each cell was shaken and relaxed on the learned potential PET-MAD, and PBEsol then relaxed its atoms and its cell. The disorder is frozen in, and wasn't annealed. We didn't calculate whether the crystal would hold so much, or would hold it in this form, so a real film may instead have other defects, clusters or a second phase.", "our tests": "We compared about 680 of our results with about 3 defects for each 100 sites, in PBEsol, with the dilute limit by another method and program, which they needn't match exactly. In hosts with ample carriers, about 530 defects with no spin gave a median of 0.99 times that limit, with four fifths between 0.78 and 1.22 times, and all between 0.3 and 2.5. Another 70 weak scatterers, whose limit is under 5 µΩ·cm, gave 0.8 to 2.3 times, and 34 that were run with spin 0.2 to 1.9. In semimetals and other hosts with few carriers, 46 gave 0.1 to 3.3 times. That leaves out the cases that we call unresolved and ten whose guests lay in another place, and no larger amount was compared. The functionals share these errors, so their spread is no bound on them.", "lab check": "This method narrowly passed its lab check on crystals. r²SCAN (or PBEsol, for three with moments) was off by a factor of 1.32 on average, where our limit for passing is 1.35, against the measured residual resistivities of 21 crystals with 2 to 26% of vacancies or solutes. It gave 0.6 to 1.3 times the measured value, but 3.5 times for one nitride whose perfect crystal is unstable. It put in the right order all ten pairs that differ only in amount, and whose measured values differ by over 20%. None had interstitials or exchanged atoms, and none was of NiAl, TiN, Ru, Mo, Rh or Ir.", "results": {"r²SCAN": {"the residual resistivity, in µΩ·cm": 120, "the same from each cell alone, µΩ·cm": [115, 120, 126], "the same from η of 0.2 to 0.6 eV, µΩ·cm": 122, "the same for the perfect crystal, which should give zero, µΩ·cm": 0.2, "states at the Fermi level, per eV and atom": 0.47, "the perfect crystal's states there": 0.29}, "PBEsol": {"the residual resistivity, in µΩ·cm": 114, "the same from each cell alone, µΩ·cm": [109, 114, 119], "the same from η of 0.2 to 0.6 eV, µΩ·cm": 116, "the same for the perfect crystal, which should give zero, µΩ·cm": 0.3, "states at the Fermi level, per eV and atom": 0.51, "the perfect crystal's states there": 0.31}, "LDA": {"the residual resistivity, in µΩ·cm": 113, "the same from each cell alone, µΩ·cm": [109, 113, 118], "the same from η of 0.2 to 0.6 eV, µΩ·cm": 115, "the same for the perfect crystal, which should give zero, µΩ·cm": 0.3, "states at the Fermi level, per eV and atom": 0.52, "the perfect crystal's states there": 0.31}}, "the methods' range, as % of their mean": 6, "the resistivity over the number of defects for each 100 of all the sites, µΩ·cm": {"r²SCAN": 10, "PBEsol": 9.5, "LDA": 9.4}, "each element's rough share of the states at the Fermi level within the atoms' spheres, in r²SCAN, %": {"Sc": 22, "Al": 15, "Mo": 64}, "the relaxed cells, in PBEsol": {"density, g/cm³": 3.92, "the perfect crystal's density, g/cm³": 3.09, "swelling over the perfect crystal with as many sites, % by volume (unsure by 0.5 points or more)": -6.0, "the largest principal strain of any cell against the perfect crystal, at equal volumes, % (unsure by up to 2 points)": 0.8, "rms move of the atoms from their sites, Å": 0.13, "shortest and typical distance from an atom of the first element to the nearest of the second, Å": {"Mo–Mo": [3.55, 3.98], "Mo–Sc": [3.71, 3.84], "Mo–Al": [2.57, 2.64], "Sc–Sc": [3.9, 3.97], "Sc–Al": [2.76, 2.8], "Al–Al": [2.63, 2.73]}}, "the first cell": {"vectors, Å": [[-0.01, 7.994, -11.981], [-0.003, 11.99, 7.987], [15.934, -0.009, 0.007]], "atoms, Å": [["Al", 15.9, 10.04, -9.93], ["Al", 2.0, 8.01, -10.0], ["Al", 2.02, 2.0, 0.0], ["Al", 0.0, 6.01, -1.99], ["Al", 2.02, 4.02, -2.01], ["Al", 2.04, 6.06, -3.98], ["Al", 15.86, 5.92, 2.06], ["Al", 1.99, 4.01, 2.03], ["Al", 1.97, 6.02, 0.01], ["Al", 15.92, 10.05, -5.98], ["Al", 2.09, 8.04, -5.98], ["Al", 2.02, 10.01, -7.98], ["Al", 0.0, 9.94, -1.84], ["Al", 1.99, 8.03, -1.94], ["Al", 2.02, 9.99, -3.92], ["Al", 15.91, 9.94, 1.85], ["Al", 1.94, 8.0, 1.93], ["Al", 1.98, 9.99, 0.0], ["Al", 15.91, 9.96, 5.98], ["Al", 2.04, 15.98, -5.99], ["Al", 1.99, 9.97, 3.93], ["Al", 15.83, 13.94, -5.99], ["Al", 1.98, 12.02, -5.96], ["Al", 1.98, 6.02, 4.0], ["Al", 15.85, 14.04, -1.78], ["Al", 2.04, 12.0, -1.87], ["Al", 2.01, 14.03, -3.93], ["Al", 15.88, 14.01, 1.78], ["Al", 2.02, 11.99, 1.88], ["Al", 1.96, 13.99, -0.01], ["Al", 15.93, 1.97, -2.04], ["Al", 2.0, 11.94, 5.96], ["Al", 2.01, 13.98, 3.91], ["Al", 15.91, 17.96, -1.98], ["Al", 1.99, 15.98, -1.97], ["Al", 2.02, 17.93, -3.99], ["Al", 0.02, 6.03, -6.0], ["Al", 2.01, 16.01, 1.96], ["Al", 2.06, 6.06, -7.99], ["Al", 4.09, 9.98, -9.96], ["Al", 6.13, 8.03, -9.96], ["Al", 6.17, 1.96, 0.03], ["Al", 4.0, 6.04, -2.01], ["Al", 6.11, 3.98, -2.05], ["Al", 5.96, 6.06, -4.03], ["Al", 3.99, 6.03, 2.04], ["Al", 6.1, 3.97, 2.08], ["Al", 5.97, 6.02, 0.05], ["Al", 4.02, 9.91, -6.01], ["Al", 5.94, 8.04, -6.08], ["Al", 6.09, 9.93, -8.02], ["Al", 4.01, 10.04, -1.94], ["Al", 5.99, 8.06, -2.0], ["Al", 5.97, 10.02, -4.0], ["Al", 4.01, 10.01, 1.97], ["Al", 6.01, 8.0, 2.13], ["Al", 6.04, 10.1, 0.04], ["Al", 4.02, 9.84, 5.97], ["Al", 5.94, 15.96, -6.06], ["Al", 6.04, 9.88, 4.01], ["Al", 3.99, 14.13, -5.99], ["Al", 5.96, 12.01, -5.99], ["Al", 5.99, 6.08, 4.04], ["Al", 4.0, 13.96, -1.95], ["Al", 6.03, 12.0, -1.99], ["Al", 5.98, 14.01, -4.0], ["Al", 4.04, 13.97, 1.97], ["Al", 6.14, 11.97, 2.02], ["Al", 6.04, 13.89, 0.0], ["Al", 4.08, 1.99, -2.01], ["Al", 6.03, 11.93, 5.99], ["Al", 6.15, 14.0, 4.01], ["Al", 4.04, 18.01, -1.99], ["Al", 5.99, 15.96, -2.02], ["Al", 5.98, 17.92, -4.03], ["Al", 4.01, 6.15, -6.0], ["Al", 6.0, 16.0, 1.97], ["Al", 5.98, 6.14, -8.01], ["Al", 7.94, 10.02, -9.97], ["Al", 9.78, 8.05, -10.05], ["Al", 9.77, 2.06, 0.01], ["Al", 7.96, 5.93, -2.03], ["Al", 9.84, 3.96, -1.93], ["Al", 9.92, 5.99, -3.98], ["Al", 7.99, 5.89, 2.09], ["Al", 9.84, 3.95, 1.98], ["Al", 9.94, 5.85, 0.04], ["Al", 7.94, 10.03, -6.07], ["Al", 9.95, 8.07, -5.98], ["Al", 9.77, 10.05, -8.02], ["Al", 7.98, 10.1, -2.04], ["Al", 9.93, 7.99, -1.98], ["Al", 9.95, 10.14, -4.01], ["Al", 7.96, 9.98, 2.13], ["Al", 9.94, 7.92, 2.07], ["Al", 9.86, 9.96, 0.05], ["Al", 7.98, 9.85, 5.87], ["Al", 10.11, 15.88, -6.05], ["Al", 9.89, 9.9, 4.01], ["Al", 8.03, 14.0, -5.94], ["Al", 10.02, 12.03, -5.95], ["Al", 10.07, 13.93, -7.95], ["Al", 8.04, 13.88, -2.05], ["Al", 9.98, 12.0, -2.04], ["Al", 10.12, 13.89, -3.99], ["Al", 7.98, 13.93, 2.05], ["Al", 9.79, 11.96, 2.05], ["Al", 10.01, 13.93, -0.02], ["Al", 7.97, 2.0, -1.94], ["Al", 9.92, 11.97, 6.0], ["Al", 9.78, 14.02, 4.04], ["Al", 7.96, 18.05, -2.03], ["Al", 10.06, 15.91, -2.0], ["Al", 9.96, 17.93, -4.03], ["Al", 7.94, 6.05, -6.02], ["Al", 9.91, 15.95, 2.0], ["Al", 9.94, 6.01, -8.02], ["Al", 11.81, 10.03, -10.07], ["Al", 13.89, 8.0, -9.97], ["Al", 13.9, 2.0, 0.01], ["Al", 11.9, 5.93, -1.96], ["Al", 13.91, 3.97, -2.02], ["Al", 13.93, 6.0, -4.01], ["Al", 11.9, 5.89, 2.07], ["Al", 13.86, 3.99, 2.07], ["Al", 13.89, 5.93, 0.06], ["Al", 11.91, 10.15, -5.98], ["Al", 13.92, 8.05, -5.99], ["Al", 13.9, 10.13, -7.97], ["Al", 11.93, 10.01, -1.91], ["Al", 13.94, 7.98, -1.93], ["Al", 13.95, 9.99, -3.93], ["Al", 11.9, 9.98, 1.98], ["Al", 13.9, 7.93, 1.98], ["Al", 13.93, 10.01, 0.02], ["Al", 11.93, 9.9, 5.94], ["Al", 13.77, 15.9, -6.01], ["Al", 13.91, 9.98, 3.93], ["Al", 11.94, 13.89, -5.98], ["Al", 13.81, 12.02, -6.0], ["Al", 13.77, 13.88, -7.96], ["Al", 11.94, 13.95, -1.92], ["Al", 13.87, 12.01, -1.76], ["Al", 13.76, 13.98, -3.92], ["Al", 11.91, 13.97, 1.86], ["Al", 13.89, 12.01, 1.8], ["Al", 13.83, 14.0, 0.0], ["Al", 11.84, 2.02, -1.99], ["Al", 13.92, 11.97, 5.95], ["Al", 13.92, 13.97, 3.87], ["Al", 11.92, 17.91, -1.97], ["Al", 13.82, 15.94, -1.84], ["Al", 13.89, 17.95, -3.97], ["Al", 11.93, 6.02, -6.0], ["Al", 13.93, 15.95, 1.82], ["Al", 13.91, 5.92, -7.99], ["Sc", 15.91, 19.95, -3.98], ["Sc", 15.93, 3.99, -4.03], ["Sc", 15.92, 3.98, -0.01], ["Sc", 15.92, 8.01, -7.99], ["Sc", 15.92, 8.03, -3.99], ["Sc", 15.88, 7.98, 3.99], ["Sc", 15.91, 12.02, -3.88], ["Sc", 15.92, 11.96, 3.91], ["Sc", 15.86, 15.93, -3.97], ["Sc", 4.04, 11.99, 7.97], ["Sc", 4.02, 4.0, -4.02], ["Sc", 4.05, 4.0, 0.02], ["Sc", 4.05, 8.01, 0.02], ["Sc", 4.0, 12.0, -7.98], ["Sc", 3.97, 12.0, -3.99], ["Sc", 4.02, 11.98, 3.97], ["Sc", 4.04, 16.0, 0.01], ["Sc", 7.97, 8.04, -3.99], ["Sc", 7.96, 7.96, 0.02], ["Sc", 8.02, 15.95, -3.98], ["Sc", 7.97, 15.97, -0.05], ["Sc", 11.89, 19.96, -4.0], ["Sc", 11.92, 3.97, -4.03], ["Sc", 11.89, 8.06, -8.01], ["Sc", 11.92, 8.01, -3.98], ["Sc", 11.88, 7.94, 0.03], ["Sc", 11.9, 12.01, 3.98], ["Mo", 15.8, 7.78, 0.05], ["Mo", 0.15, 11.99, -7.89], ["Mo", 0.08, 11.94, -0.05], ["Mo", 0.17, 16.23, 0.03], ["Mo", 3.87, 8.03, -8.11], ["Mo", 4.01, 8.06, -3.88], ["Mo", 3.84, 8.05, 3.85], ["Mo", 4.08, 12.03, 0.09], ["Mo", 3.97, 15.99, -3.84], ["Mo", 8.0, 11.7, 7.77], ["Mo", 7.92, 4.18, -4.23], ["Mo", 7.78, 4.19, 0.01], ["Mo", 8.13, 7.86, -7.88], ["Mo", 8.08, 7.75, 4.0], ["Mo", 7.92, 12.16, -7.74], ["Mo", 7.86, 11.99, -4.17], ["Mo", 8.09, 11.97, -0.05], ["Mo", 7.98, 11.95, 4.23], ["Mo", 12.05, 3.95, -0.09], ["Mo", 11.99, 8.15, 3.81], ["Mo", 11.76, 11.77, -8.15], ["Mo", 12.12, 11.82, -3.78], ["Mo", 11.67, 11.81, 0.13], ["Mo", 11.94, 16.12, -3.99], ["Mo", 11.74, 16.13, 0.14]]}, "run_times": ["relaxations with the learned potential PET-MAD, and not DFT, 4 runs (208 atoms): 47 to 52 s each on 4 vCPUs (AMD EPYC, Intel Xeon).", "PBEsol relaxation, in VASP, 4 runs (208 atoms): 578 to 1,859 s each on 32 vCPUs (AMD EPYC, Intel Xeon).", "r²SCAN single point with optical matrix elements, in VASP, 6 runs (208 atoms): 1,644 to 3,086 s each on 32 vCPUs (AMD EPYC).", "PBEsol single point with optical matrix elements, in VASP, 6 runs (208 atoms): 1,026 to 2,054 s each on 32 vCPUs (AMD EPYC, Intel Xeon).", "LDA single point with optical matrix elements, in VASP, 6 runs (208 atoms): 1,052 to 2,603 s each on 32 vCPUs (AMD EPYC, Intel Xeon)."]}